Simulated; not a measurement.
{"formula": "Mg6Se5S", "space_group": "C2/m", "property": "Bader charges", "method": {"name": "r²SCAN, with Bader's analysis of the density", "program": "our DFT code", "known_error": "In our tests on over 100 crystals, our DFT code's and VASP's mean charges of an element differed by 0.01 e in the median, and by about 0.3 e at most, in perchlorates, where our DFT code's match a calculation with all the electrons."}, "notes": ["A Bader charge is not an oxidation state: in a salt it's usually smaller, and in an alloy it also counts how the atoms share the space.", "Our own script averages the atoms' charges, and gives any maximum of the density on a bond between two like atoms of a non-metal or metalloid to those atoms.", "The remaining notes are on the crystal's structure and ground state.", "The gap in r²SCAN is typically 20 to 30% too narrow, by our tests."], "values": {"mean_charges_e": {"Mg": 1.69, "Se": -1.69, "S": -1.73}, "mean_basin_volumes_Å3": {"Mg": 6.0, "Se": 34.5, "S": 31.6}}, "structure": {"cell": {"a": 6.65, "b": 11.519, "c": 6.648, "beta": 109.47}, "sites": [["Mg", "4i", 0.2573, 0, 0.7463], ["Mg", "8j", 0.2447, 0.3375, 0.7469], ["Se", "2a", 0, 0, 0], ["Se", "4g", 0, 0.3331, 0], ["Se", "4h", 0, 0.1669, 0.5], ["S", "2d", 0, 0.5, 0.5]], "relaxed_in": "r²SCAN", "starting_structure": "a calculated one from the Alexandria database"}, "ground_state": {"method": "r²SCAN", "program": "our DFT code", "energy_above_hull_meV_per_atom": 16, "magnetic_order": "none"}, "run_times": {"this_property": ["Our DFT code, r²SCAN single point with Bader charges (12 atoms, 180 k-points): 13 s on 4 vCPUs (AMD EPYC)."]}}